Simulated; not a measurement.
{"formula": "Ti2FeIr", "space_group": "Fm-3m", "property": "relaxed structure and formation energy", "method": {"name": "r²SCAN", "program": "dft", "known_error": "On magnetic metals in our tests, it missed measured formation enthalpies by 0.08 eV per atom and volumes by 2% on average. Its competing phases and elements may have used any of our builds. Put on one zero, their energies agreed within 0.13 meV per atom in nine of ten, but about one magnetic run in fifty ended in another state."}, "notes": ["A learned potential took the relaxation's first steps, and DFT finished it. No distortion of lower symmetry was looked for, except any that an order of spins or orbitals brings, so the crystal may be unstable against one.", "The values with spin–orbit coupling rest on a further run, with no atom moved and the spins started along c. All the others leave it out.", "The hull is built from a list of measured and predicted phases of these elements, in the same method. Most of those were relaxed by a learned potential and then loosely by DFT, which in a few left the potential's cell as it was.", "In our tests the cohesive energies of 22 transition metals missed by 0.4 eV per atom on average, and a compound carries its elements' errors in proportion.", "The states at the Fermi level are averaged over about 0.1 eV.", "The formation energy is relative to ω-Ti (lower in r²SCAN than its usual form), ferromagnetic bcc Fe and fcc Ir.", "Our list of phases has no other structure of this formula, so none was compared.", "The relaxed crystal is itself among the listed phases, one from the Materials Project.", "r²SCAN puts the magnetic metals Cr, Fe and Co too low in energy beside many of their compounds, so one that has been made can seem unstable, most of all where that element is among its competing phases. In our tests, the formation energies of CoSb, Co₂P, Zr₂Co, HfCo₂, FeGe, FeSi and Cr₃Si lay about 0.1 to 0.2 eV per atom above measured ones, but those of Pt's alloys with Cr or Fe (CrPt₃, FePt, FePt₃ and Fe₃Pt) lay about as far below.", "r²SCAN can give a metal moments that are too large, or that the real one lacks, and can choose the wrong order."], "structure": {"cell": {"a": 6.106}, "sites": [["Ti", "8c", 0.25, 0.25, 0.25], ["Fe", "4a", 0, 0, 0], ["Ir", "4b", 0.5, 0.5, 0.5]], "relaxed_in": "r²SCAN", "before_relaxation": {"source": "a calculated one from the Open Quantum Materials Database", "space_group": "Fm-3m", "cell": {"a": 6.094}, "sites": [["Ti", "8c", 0.25, 0.25, 0.25], ["Fe", "4a", 0, 0, 0], ["Ir", "4b", 0.5, 0.5, 0.5]]}}, "values": {"formation_energy_eV_per_atom": -0.669, "energy_above_hull_meV_per_atom": 0, "cohesive_energy_eV_per_atom": 5.96, "band_gap_eV": 0.0, "states_at_fermi_level_per_eV_per_atom": 0.48, "unenhanced_sommerfeld_coefficient_mJ_per_K2_per_mol_of_atoms": 1.12, "density_g_per_cm3": 10.03, "volume_Å3_per_atom": 14.23, "magnetic_order": "ferromagnetic", "kind_of_order_is_decided_in_this_method": true, "net_moment_μB_per_formula_unit": 0.88, "formation_energy_with_spin_orbit_eV_per_atom": -0.671, "band_gap_with_spin_orbit_eV": 0.0, "states_at_fermi_level_with_spin_orbit_per_eV_per_atom": 0.45, "dimensions_of_bonding": 3, "is_polar": false, "nearest_neighbours_Å": {"Ti–Fe": 2.64, "Ti–Ir": 2.64}, "neighbours": {"Ti": "4 Ir at 2.64 Å, 4 Fe at 2.64 Å and 6 Ti at 3.05 Å", "Fe": "8 Ti at 2.64 Å and 6 Ir at 3.05 Å", "Ir": "8 Ti at 2.64 Å and 6 Fe at 3.05 Å"}, "lowest_mixture_of_other_formulas": [{"formula": "TiFe2", "space_group": "Fd-3m", "share_of_atoms": 0.375, "formation_energy_eV_per_atom": -0.218, "structure_is_by_analogy": true}, {"formula": "Ti2Ir", "space_group": "I4/mmm", "share_of_atoms": 0.375, "formation_energy_eV_per_atom": -0.781, "structure_is_by_analogy": true}, {"formula": "TiIr", "space_group": "Cmmm", "share_of_atoms": 0.25, "formation_energy_eV_per_atom": -0.957, "structure_is_from": "OQMD"}], "energy_above_that_mixture_meV_per_atom": -56}, "notes_on_the_results": {"notes": ["The TiFe₂ in the mixture lies 7 meV per atom below a measured form, which is in space group P6_3/mmc (COD 1539904)."]}, "run_times": {"relaxation_and_ground_state": ["The learned potential PET-OMat, first guess at the structure, which DFT may not use (4 atoms): 10 s on 4 vCPUs (AMD EPYC).", "r²SCAN single point, 3 runs (4 atoms, spin-polarised): from 5 s (6×6×6 k-mesh) to 6 s (8×8×8 k-mesh, light settings) on 4 vCPUs (AMD EPYC), summing to 16 s.", "r²SCAN relaxation (4 atoms, 9×9×9 k-mesh, spin-polarised, 5 steps): 6 s on 4 vCPUs (AMD EPYC).", "r²SCAN relaxation, 3 runs (spin-polarised): from 10 s (4 atoms, 16×16×16 k-mesh, 4 steps) to 19 s (16 atoms, 200 k-points, 5 steps) on 16 vCPUs (AMD EPYC), summing to 39 s.", "r²SCAN single point, 9 runs: from 2 s (4 atoms, 8×8×8 k-mesh, light settings) to 21 s (8 atoms, 768 k-points, spin-polarised) on 4 vCPUs (AMD EPYC), summing to 99 s.", "r²SCAN single point with band energies (4 atoms, 16×16×16 k-mesh, bands at 132 k-points, spin-polarised): 16 s on 4 vCPUs (AMD EPYC).", "r²SCAN single point with density of states (4 atoms, 13×13×13 k-mesh, spin-polarised): 10 s on 4 vCPUs (AMD EPYC).", "r²SCAN+SOC single point with density of states (4 atoms, 13×13×13 k-mesh): 20 s on 16 vCPUs (AMD EPYC).", "Together these used 26 vCPU-minutes."]}}